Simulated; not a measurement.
{"formula": "VWMo2", "space_group": "Fm-3m", "property": "surface energy and work function", "of": {"face": "(1 0 0)", "terminations": ["2 Mo, with VW at 1.56 Å beneath it as cut", "VW, with 2 Mo at 1.56 Å beneath it as cut"]}, "method": {"name": "r²SCAN on a slab", "program": "dft", "known_error": "In our r²SCAN tests, work functions were 0.2 eV too low on average and up to 0.7 (37 faces of 16 crystals), and five elements' mean surface energies within 21% of measurement; compounds' are untested."}, "notes": ["The surface stress is rough: in our test on one face of a metal, it went from 0.8 to 1.9 N/m with the mesh and the thickness.", "The cut breaks 20.6 V–Mo (2.70 Å), 20.6 W–Mo (2.70 Å), 10.3 Mo–Mo (3.11 Å) and 10.3 V–W (3.11 Å) bonds per nm², for the two new faces together.", "The slab's two sides differ, so its energy and stress are their means, and any pair of numbers is in the order of the terminations.", "The slab is bare and stoichiometric. A learned potential (PET-OMat) chose its cut and starting positions, from which r²SCAN relaxed it, with its middle held. A reconstruction may have been missed, and no other thickness was tried.", "The values leave out spin–orbit coupling."], "values": {"mean_surface_energy_J_per_m2": 3.92, "work_function_eV": [3.87, 3.9], "mean_tensile_surface_stress_averaged_over_directions_N_per_m": 2.6, "outer_atoms_move_out_from_slab_middle_A": [{"Mo": -0.12}, {"V": -0.15, "W": -0.17}]}, "structure": {"cell": {"a": 6.227}, "sites": [["V", "4a", 0, 0, 0], ["W", "4b", 0.5, 0.5, 0.5], ["Mo", "8c", 0.25, 0.25, 0.25]], "relaxed_in": "r²SCAN", "starting_structure": "a calculated one from the Open Quantum Materials Database", "slab": {"atoms": 20, "thickness_A": 15.6, "surface_cell": {"a": 4.4, "b": 4.4, "gamma": 90.0}}}, "ground_state": {"method": "r²SCAN", "program": "dft", "energy_above_hull_meV_per_atom": 0, "magnetic_order": "none"}, "notes_on_the_results": {"notes": ["Another cut of this face gives 3.79 J/m²."]}, "run_times": {"this_property": ["The learned potential PET-OMat, first guess at the structure, which DFT may not use (4 atoms): 9 s on 4 vCPUs (AMD EPYC).", "The learned potential PET-OMat, screening and relaxations of candidate slabs, 3 runs (at most 112 atoms): from 22 s (1 face) to 56 s (8 faces) on 16 vCPUs, summing to 1.8 min.", "r²SCAN relaxation in a fixed cell, 5 runs (cell with vacuum): from 31 s (20 atoms, 81 k-points, 4 steps) to 94 s (40 atoms, 45 k-points, 8 steps) on 16 vCPUs (Intel Xeon), summing to 4.5 min.", "r²SCAN single point, 6 runs: from 37 s (8 atoms, 1,911 k-points) to 2.1 min (40 atoms, 91 k-points, cell with vacuum) on 16 vCPUs, summing to 5.9 min.", "r²SCAN single point, 4 runs: from 42 s (4 atoms, 3,211 k-points) to 81 s (4 atoms, 3,510 k-points) on 4 vCPUs (Intel Xeon), summing to 4.0 min.", "Together these used 3.5 vCPU-hours.", "These runs were for 5 cuts of its faces together."]}}